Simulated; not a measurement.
{"material": "amorphous La₀.₉Sc₀.₁O₁.₅ on Si", "family": "amorphous insulators on silicon, germanium and other cubic channels", "design": {"channel": "Si", "host": "La", "guest": "Sc", "share": 0.1, "nitrogen": 0}, "what": "one periodic stack of amorphous La₀.₉Sc₀.₁O₁.₅ and Si(001), with two interfaces", "formula": "La36Sc4O76Si88", "method": "A stack is periodic, with two abrupt interfaces on Si(001), and has no native oxide, interlayer, hydrogen or fixed charge. The insulator has just enough extra anions to take the electrons of the faces' cut bonds. The insulator was melted and quenched between the faces by the learned potential PET-MAD, with every mass set to 25 u, under restraints that keep the channel whole, its back bonds free of anions, the anions apart and the film unpolarised. Then r²SCAN relaxed it for up to about eight steps at one k-point, with the channel's inner planes held, and lined up the two sides by the potentials at their atoms. The insulator's edges are medians over 6 cells of the glass alone, which PET-MAD quenched and r²SCAN relaxed. They are from PBE0 with 1/ε∞ of exact exchange, in one snapshot of PET-MAD's zero-point and 300 K vibrations. The channel's edges are HSE06's at r²SCAN's lattice, with the valence edge raised as spin–orbit coupling raises r²SCAN's. The code is our DFT code, but for the channel's lattice and spin–orbit shift and the glass's ε∞, which are VASP's.", "check_against_measurements": {"summary": "This method failed its check, against internal photoemission from one group on 12 channels and photoemission from seven groups on silicon. Between channels, a change in the insulator's conduction edge over the channel's valence edge was 0.68 eV off (root mean square), where 0.5 was allowed and predicting no change gives 0.70. A change of insulator was 0.69 eV off for electrons, against 0.64, and 0.87 for holes, against 0.92. Without silica, both were about twice as far off as predicting no change. Against internal photoemission, the conduction edges of insulators other than silica lay 0.5 eV too low on silicon, on average, and 0.5 eV too high on germanium. Barriers for holes were 0.7 eV too high on average, and Al₂O₃'s and HfO₂'s on silicon 0.9 to 2.3 eV too high. Nine of the alloy channels weren't compared, SiGe among them. The channel's gap, which the barrier for electrons subtracts, is unchecked, as are the density, the permittivity and the bonds.", "properties": {}}, "caveats": ["The potential feels no long-range field, and it sets where the ions near the interface end up, and so the interface's dipole. Melting eight pairs again in r²SCAN moved their mean barriers by up to 0.7 eV, and the standard errors leave that out.", "A stack has a gap if r²SCAN gives it over 0.3 eV at its one k-point. The others are averaged in, and the mean is unsound if they are the majority.", "By our own rule, a cell is partly crystallised if its cations' strongest Bragg peak is over half a perfect crystal's. Glassy ones have 0.15 to 0.4 of it, and some lie between.", "The hybrid's gaps of these glasses can miss those of real films by about 2 eV either way. Silica's is 9.9 eV against a measured 8.9 (Afanas'ev and Stesmans, 2000)."], "against_photoemission": "This very pair wasn't compared. In the check's LaScO₃ on Si, the insulator's conduction edge over the channel's valence edge is 0.18 eV below one group's measured value, and the barrier for holes is within 0.1 eV of what follows from that group's gap of the insulator. This design may miss by another amount.", "this_stack": {"electron_barrier_ev": 2.02, "hole_barrier_ev": 1.854, "r2scan_gap_at_one_k_point_ev": 1.214}, "mean_of_all_stacks": {"electron_barrier_ev": 1.607, "hole_barrier_ev": 2.267, "percent_with_a_gap": 100.0}, "partly_crystallised": false, "strongest_bragg_peak_of_the_cations": 0.492, "mean_atom_of_the_channel_faces": {"bonds_to_insulator_anions": 2.0, "bonds_to_insulator_cations": 0.0, "bonds_along_the_face": 0.0, "share_with_under_four_bonds": 0.0}, "largest_force_left_ev_angstrom": 0.111, "quench_ps": 13.8, "structure_from_learned_potential": {"lattice_angstrom": [[10.88, 0.0, 0.0], [0.0, 10.88, 0.0], [0.0, 0.0, 31.546]], "sites_fractional": [["Si", 0.0243, 0.0181, 0.4269], ["Si", 0.2233, 0.2339, 0.4346], ["Si", 0.9656, 0.4791, 0.4309], ["Si", 0.2707, 0.7618, 0.4301], ["Si", 0.4739, 0.9707, 0.4341], ["Si", 0.7561, 0.2686, 0.4309], ["Si", 0.5206, 0.5151, 0.4308], ["Si", 0.7307, 0.7287, 0.4264], ["Si", 0.119, 0.3747, 0.391], ["Si", 0.3715, 0.1243, 0.3924], ["Si", 0.1317, 0.8737, 0.3867], ["Si", 0.3783, 0.6228, 0.3881], ["Si", 0.6212, 0.3736, 0.3863], ["Si", 0.8731, 0.1274, 0.3892], ["Si", 0.6189, 0.8757, 0.3884], ["Si", 0.8726, 0.6219, 0.3847], ["Si", 0.9988, 0.2508, 0.3453], ["Si", 0.2532, 0.0025, 0.3449], ["Si", 0.0013, 0.7506, 0.3447], ["Si", 0.2476, 0.4983, 0.3467], ["Si", 0.4954, 0.2457, 0.346], ["Si", 0.7489, 0.0003, 0.346], ["Si", 0.4994, 0.7486, 0.3442], ["Si", 0.747, 0.4971, 0.343], ["Si", 0.125, 0.125, 0.3018], ["Si", 0.375, 0.375, 0.3018], ["Si", 0.125, 0.625, 0.3018], ["Si", 0.375, 0.875, 0.3018], ["Si", 0.625, 0.125, 0.3018], ["Si", 0.875, 0.375, 0.3018], ["Si", 0.625, 0.625, 0.3018], ["Si", 0.875, 0.875, 0.3018], ["Si", 0.0, 0.0, 0.2587], ["Si", 0.25, 0.25, 0.2587], ["Si", 0.0, 0.5, 0.2587], ["Si", 0.25, 0.75, 0.2587], ["Si", 0.5, 0.0, 0.2587], ["Si", 0.75, 0.25, 0.2587], ["Si", 0.5, 0.5, 0.2587], ["Si", 0.75, 0.75, 0.2587], ["Si", 0.125, 0.375, 0.2155], ["Si", 0.375, 0.125, 0.2155], ["Si", 0.125, 0.875, 0.2155], ["Si", 0.375, 0.625, 0.2155], ["Si", 0.625, 0.375, 0.2155], ["Si", 0.875, 0.125, 0.2155], ["Si", 0.625, 0.875, 0.2155], ["Si", 0.875, 0.625, 0.2155], ["Si", 0.0, 0.25, 0.1724], ["Si", 0.25, 0.0, 0.1724], ["Si", 0.0, 0.75, 0.1724], ["Si", 0.25, 0.5, 0.1724], ["Si", 0.5, 0.25, 0.1724], ["Si", 0.75, 0.0, 0.1724], ["Si", 0.5, 0.75, 0.1724], ["Si", 0.75, 0.5, 0.1724], ["Si", 0.125, 0.125, 0.1293], ["Si", 0.375, 0.375, 0.1293], ["Si", 0.125, 0.625, 0.1293], ["Si", 0.375, 0.875, 0.1293], ["Si", 0.625, 0.125, 0.1293], ["Si", 0.875, 0.375, 0.1293], ["Si", 0.625, 0.625, 0.1293], ["Si", 0.875, 0.875, 0.1293], ["Si", 0.9998, 0.0011, 0.0848], ["Si", 0.2494, 0.2498, 0.0846], ["Si", 0.0042, 0.4925, 0.0857], ["Si", 0.2506, 0.7508, 0.0872], ["Si", 0.506, 0.994, 0.0867], ["Si", 0.7508, 0.2521, 0.086], ["Si", 0.5025, 0.4986, 0.085], ["Si", 0.7519, 0.7471, 0.0846], ["Si", 0.1245, 0.3693, 0.0381], ["Si", 0.3804, 0.1193, 0.0456], ["Si", 0.1279, 0.874, 0.0428], ["Si", 0.3736, 0.6254, 0.044], ["Si", 0.6316, 0.3775, 0.0403], ["Si", 0.8778, 0.1324, 0.042], ["Si", 0.6308, 0.874, 0.0398], ["Si", 0.8755, 0.6131, 0.043], ["Si", 0.9818, 0.2622, 0.9923], ["Si", 0.2784, 0.9784, 0.0017], ["Si", 0.0203, 0.7223, 0.0044], ["Si", 0.2308, 0.5233, 1.0], ["Si", 0.5203, 0.2271, 0.0036], ["Si", 0.7358, 0.0308, 0.9993], ["Si", 0.4791, 0.7644, 0.0002], ["Si", 0.7786, 0.4755, 0.9936], ["O", 0.3813, 0.56, 0.8705], ["La", 0.7932, 0.2225, 0.5856], ["La", 0.7494, 0.7749, 0.9358], ["Sc", 0.0586, 0.6533, 0.6897], ["La", 0.767, 0.5411, 0.5053], ["O", 0.7257, 0.8501, 0.6714], ["O", 0.1869, 0.8127, 0.8963], ["O", 0.4307, 0.8433, 0.8267], ["O", 0.6228, 0.8894, 0.895], ["O", 0.6814, 0.9783, 0.7483], ["O", 0.264, 0.2871, 0.4803], ["La", 0.1945, 0.7488, 0.6031], ["O", 0.6249, 0.6488, 0.6195], ["O", 0.4498, 0.2819, 0.9621], ["La", 0.7314, 0.84, 0.8284], ["La", 0.0495, 0.505, 0.7869], ["La", 0.3748, 0.6531, 0.7978], ["O", 0.7932, 0.7659, 0.4715], ["O", 0.1194, 0.5326, 0.577], ["La", 0.8355, 0.3775, 0.6966], ["O", 0.457, 0.0668, 0.6879], ["O", 0.5198, 0.7096, 0.9542], ["O", 0.9553, 0.7772, 0.9629], ["O", 0.4165, 0.208, 0.7759], ["O", 0.5869, 0.3545, 0.8824], ["La", 0.1768, 0.3978, 0.6487], ["O", 0.0107, 0.4744, 0.8654], ["O", 0.6521, 0.0604, 0.8276], ["O", 0.9045, 0.0955, 0.712], ["O", 0.436, 0.0894, 0.8933], ["O", 0.351, 0.0751, 0.5424], ["La", 0.6825, 0.0726, 0.6823], ["O", 0.3706, 0.8653, 0.4489], ["La", 0.4754, 0.2331, 0.5102], ["O", 0.2185, 0.6187, 0.6619], ["O", 0.1626, 0.1679, 0.5985], ["O", 0.4831, 0.4606, 0.4765], ["O", 0.6633, 0.5023, 0.7109], ["O", 0.6307, 0.6196, 0.4423], ["O", 0.3495, 0.9097, 0.6168], ["La", 0.1086, 0.8782, 0.8164], ["O", 0.6956, 0.621, 0.8415], ["La", 0.7612, 0.0021, 0.4959], ["La", 0.7807, 0.7992, 0.6037], ["La", 0.3727, 0.1437, 0.6175], ["O", 0.8287, 0.4425, 0.7896], ["O", 0.7251, 0.721, 0.7567], ["O", 0.1736, 0.6648, 0.8218], ["La", 0.1205, 0.087, 0.5335], ["O", 0.9516, 0.3571, 0.628], ["O", 0.2381, 0.037, 0.9562], ["Sc", 0.3238, 0.1855, 0.9271], ["La", 0.0294, 0.0728, 0.6534], ["O", 0.8781, 0.3688, 0.9787], ["O", 0.6938, 0.2425, 0.7354], ["La", 0.6577, 0.1237, 0.8954], ["O", 0.5343, 0.012, 0.4788], ["O", 0.0283, 0.7141, 0.7484], ["O", 0.8811, 0.6609, 0.5497], ["O", 0.6235, 0.1276, 0.9841], ["La", 0.7904, 0.4476, 0.8696], ["Sc", 0.939, 0.5202, 0.594], ["La", 0.4485, 0.8822, 0.5465], ["La", 0.3003, 0.9046, 0.6965], ["O", 0.3794, 0.8728, 0.9859], ["O", 0.9726, 0.9518, 0.4692], ["O", 0.829, 0.2317, 0.8647], ["O", 0.1829, 0.2039, 0.6854], ["O", 0.398, 0.3876, 0.5594], ["O", 0.0425, 0.4707, 0.7075], ["O", 0.3428, 0.6946, 0.5521], ["La", 0.0324, 0.9532, 0.9249], ["O", 0.8343, 0.043, 0.6242], ["O", 0.8998, 0.1153, 0.5329], ["O", 0.1231, 0.6242, 0.9853], ["O", 0.2602, 0.2966, 0.8849], ["O", 0.7274, 0.5342, 0.9492], ["O", 0.2072, 0.6911, 0.4691], ["La", 0.2772, 0.5114, 0.5213], ["O", 0.0951, 0.0432, 0.8637], ["O", 0.0896, 0.8633, 0.6697], ["O", 0.0235, 0.2537, 0.7949], ["O", 0.6636, 0.8957, 0.5502], ["La", 0.1951, 0.2031, 0.7575], ["O", 0.6934, 0.2168, 0.4737], ["La", 0.4108, 0.3487, 0.8325], ["O", 0.4237, 0.7762, 0.7328], ["La", 0.0491, 0.2513, 0.8698], ["O", 0.0949, 0.8799, 0.552], ["O", 0.9329, 0.6434, 0.6407], ["O", 0.5131, 0.4841, 0.7813], ["La", 0.4068, 0.8741, 0.8983], ["O", 0.9857, 0.5408, 0.4772], ["La", 0.5571, 0.4353, 0.6086], ["La", 0.4943, 0.4919, 0.9296], ["O", 0.2887, 0.4924, 0.9541], ["O", 0.1227, 0.1218, 0.4464], ["La", 0.0158, 0.7553, 0.4995], ["O", 0.6852, 0.2975, 0.65], ["O", 0.2349, 0.9842, 0.7626], ["O", 0.0289, 0.1963, 0.9496], ["O", 0.8811, 0.832, 0.8815], ["La", 0.5948, 0.7009, 0.6928], ["La", 0.8216, 0.1511, 0.7874], ["La", 0.4903, 0.0044, 0.7786], ["O", 0.8517, 0.3821, 0.445], ["La", 0.512, 0.3354, 0.7212], ["O", 0.7964, 0.9916, 0.9543], ["La", 0.1714, 0.6001, 0.8942], ["La", 0.8773, 0.8644, 0.7284], ["O", 0.7717, 0.4368, 0.5647], ["Sc", 0.69, 0.5533, 0.779], ["O", 0.91, 0.9402, 0.7952], ["O", 0.4024, 0.3561, 0.6538], ["O", 0.5742, 0.2076, 0.5737], ["O", 0.2469, 0.4144, 0.7859]]}, "structure_after_r2scan": {"lattice_angstrom": [[10.88, 0.0, 0.0], [0.0, 10.88, 0.0], [0.0, 0.0, 31.546]], "sites_fractional": [["Si", 0.0229, 0.0201, 0.4273], ["Si", 0.2221, 0.2358, 0.4344], ["Si", 0.9662, 0.4808, 0.4314], ["Si", 0.2697, 0.7651, 0.43], ["Si", 0.473, 0.9736, 0.4337], ["Si", 0.7557, 0.2708, 0.4317], ["Si", 0.5196, 0.5181, 0.4309], ["Si", 0.7292, 0.7316, 0.4265], ["Si", 0.1183, 0.3764, 0.3907], ["Si", 0.3708, 0.1264, 0.3923], ["Si", 0.1298, 0.8759, 0.3867], ["Si", 0.3765, 0.6245, 0.3882], ["Si", 0.6212, 0.3756, 0.3867], ["Si", 0.8717, 0.1288, 0.3895], ["Si", 0.6179, 0.8776, 0.3881], ["Si", 0.8719, 0.6235, 0.3853], ["Si", 0.9984, 0.251, 0.3452], ["Si", 0.2531, 0.0031, 0.3447], ["Si", 0.0011, 0.7507, 0.3448], ["Si", 0.2477, 0.4989, 0.3464], ["Si", 0.4962, 0.2467, 0.346], ["Si", 0.7492, 0.0008, 0.3458], ["Si", 0.4992, 0.7485, 0.3441], ["Si", 0.7476, 0.4977, 0.3432], ["Si", 0.125, 0.125, 0.3018], ["Si", 0.375, 0.375, 0.3018], ["Si", 0.125, 0.625, 0.3018], ["Si", 0.375, 0.875, 0.3018], ["Si", 0.625, 0.125, 0.3018], ["Si", 0.875, 0.375, 0.3018], ["Si", 0.625, 0.625, 0.3018], ["Si", 0.875, 0.875, 0.3018], ["Si", 0.0, 0.0, 0.2587], ["Si", 0.25, 0.25, 0.2587], ["Si", 0.0, 0.5, 0.2587], ["Si", 0.25, 0.75, 0.2587], ["Si", 0.5, 0.0, 0.2587], ["Si", 0.75, 0.25, 0.2587], ["Si", 0.5, 0.5, 0.2587], ["Si", 0.75, 0.75, 0.2587], ["Si", 0.125, 0.375, 0.2155], ["Si", 0.375, 0.125, 0.2155], ["Si", 0.125, 0.875, 0.2155], ["Si", 0.375, 0.625, 0.2155], ["Si", 0.625, 0.375, 0.2155], ["Si", 0.875, 0.125, 0.2155], ["Si", 0.625, 0.875, 0.2155], ["Si", 0.875, 0.625, 0.2155], ["Si", 0.0, 0.25, 0.1724], ["Si", 0.25, 0.0, 0.1724], ["Si", 0.0, 0.75, 0.1724], ["Si", 0.25, 0.5, 0.1724], ["Si", 0.5, 0.25, 0.1724], ["Si", 0.75, 0.0, 0.1724], ["Si", 0.5, 0.75, 0.1724], ["Si", 0.75, 0.5, 0.1724], ["Si", 0.125, 0.125, 0.1293], ["Si", 0.375, 0.375, 0.1293], ["Si", 0.125, 0.625, 0.1293], ["Si", 0.375, 0.875, 0.1293], ["Si", 0.625, 0.125, 0.1293], ["Si", 0.875, 0.375, 0.1293], ["Si", 0.625, 0.625, 0.1293], ["Si", 0.875, 0.875, 0.1293], ["Si", 0.9998, 0.0013, 0.0854], ["Si", 0.2493, 0.2502, 0.0853], ["Si", 0.0034, 0.4932, 0.0861], ["Si", 0.2504, 0.7509, 0.0874], ["Si", 0.5055, 0.9947, 0.0871], ["Si", 0.7507, 0.2523, 0.0864], ["Si", 0.5021, 0.4994, 0.0854], ["Si", 0.7511, 0.7479, 0.0851], ["Si", 0.1246, 0.37, 0.0393], ["Si", 0.3803, 0.1212, 0.0463], ["Si", 0.1271, 0.875, 0.0434], ["Si", 0.3742, 0.6262, 0.0443], ["Si", 0.6306, 0.3782, 0.0412], ["Si", 0.8783, 0.1324, 0.0429], ["Si", 0.6303, 0.8752, 0.0406], ["Si", 0.8743, 0.6149, 0.044], ["Si", 0.9809, 0.2644, 0.9939], ["Si", 0.2773, 0.9806, 0.0028], ["Si", 0.0189, 0.7235, 0.0052], ["Si", 0.2302, 0.5238, 0.0011], ["Si", 0.5203, 0.2282, 0.0039], ["Si", 0.7364, 0.0309, 0.0003], ["Si", 0.4786, 0.7675, 0.0009], ["Si", 0.7769, 0.4776, 0.995], ["O", 0.3767, 0.5734, 0.8721], ["La", 0.7849, 0.2287, 0.5852], ["La", 0.751, 0.7755, 0.9332], ["Sc", 0.0532, 0.6486, 0.6897], ["La", 0.7658, 0.5439, 0.5052], ["O", 0.7226, 0.8545, 0.6726], ["O", 0.1865, 0.819, 0.8983], ["O", 0.4437, 0.8458, 0.8268], ["O", 0.6226, 0.898, 0.8963], ["O", 0.6758, 0.9844, 0.7489], ["O", 0.2609, 0.2904, 0.48], ["La", 0.1922, 0.754, 0.6046], ["O", 0.615, 0.6574, 0.6213], ["O", 0.4512, 0.2821, 0.9622], ["La", 0.7211, 0.8474, 0.8277], ["La", 0.0421, 0.5123, 0.7877], ["La", 0.3681, 0.6634, 0.7973], ["O", 0.7912, 0.7705, 0.4716], ["O", 0.1136, 0.5368, 0.5765], ["La", 0.8279, 0.3869, 0.6953], ["O", 0.454, 0.0771, 0.6891], ["O", 0.5206, 0.7138, 0.9551], ["O", 0.9548, 0.7753, 0.9632], ["O", 0.4073, 0.2176, 0.7761], ["O", 0.5801, 0.36, 0.8828], ["La", 0.1708, 0.3975, 0.6458], ["O", 0.0052, 0.4811, 0.8671], ["O", 0.6445, 0.0719, 0.8279], ["O", 0.9003, 0.1011, 0.7112], ["O", 0.4304, 0.0895, 0.8952], ["O", 0.3448, 0.079, 0.5419], ["La", 0.6782, 0.0793, 0.6825], ["O", 0.3701, 0.868, 0.4486], ["La", 0.471, 0.2377, 0.5106], ["O", 0.2107, 0.6149, 0.6612], ["O", 0.157, 0.1795, 0.5972], ["O", 0.4815, 0.4643, 0.4766], ["O", 0.6562, 0.5111, 0.7116], ["O", 0.628, 0.6239, 0.4424], ["O", 0.3444, 0.9175, 0.6175], ["La", 0.0979, 0.887, 0.8185], ["O", 0.6909, 0.6292, 0.843], ["La", 0.7585, 0.0046, 0.4973], ["La", 0.773, 0.8018, 0.6047], ["La", 0.3687, 0.1478, 0.6174], ["O", 0.8209, 0.448, 0.7912], ["O", 0.7178, 0.7283, 0.7582], ["O", 0.1659, 0.6747, 0.8226], ["La", 0.1165, 0.0915, 0.5336], ["O", 0.9432, 0.3603, 0.627], ["O", 0.2334, 0.0422, 0.9586], ["Sc", 0.3192, 0.1885, 0.9279], ["La", 0.0215, 0.0765, 0.6512], ["O", 0.8783, 0.3721, 0.9813], ["O", 0.6873, 0.2508, 0.7353], ["La", 0.6513, 0.1305, 0.8956], ["O", 0.5328, 0.0169, 0.4782], ["O", 0.0189, 0.7132, 0.7474], ["O", 0.8775, 0.6648, 0.5501], ["O", 0.6257, 0.1296, 0.9857], ["La", 0.7847, 0.4533, 0.8696], ["Sc", 0.9335, 0.5247, 0.5936], ["La", 0.4425, 0.8866, 0.5467], ["La", 0.2904, 0.9221, 0.6979], ["O", 0.3785, 0.8758, 0.9872], ["O", 0.9722, 0.9552, 0.47], ["O", 0.8245, 0.2386, 0.8666], ["O", 0.1821, 0.1956, 0.6841], ["O", 0.3941, 0.395, 0.5592], ["O", 0.0389, 0.4684, 0.7081], ["O", 0.3384, 0.6991, 0.5527], ["La", 0.0307, 0.9574, 0.9264], ["O", 0.8236, 0.0489, 0.624], ["O", 0.8968, 0.1192, 0.5339], ["O", 0.1227, 0.625, 0.9877], ["O", 0.2581, 0.3016, 0.8858], ["O", 0.7248, 0.535, 0.9507], ["O", 0.2064, 0.6964, 0.4695], ["La", 0.2722, 0.5176, 0.5215], ["O", 0.0894, 0.0496, 0.8662], ["O", 0.0868, 0.8695, 0.6688], ["O", 0.0182, 0.2594, 0.7961], ["O", 0.6585, 0.8992, 0.5505], ["La", 0.1868, 0.2131, 0.7566], ["O", 0.6921, 0.2218, 0.4747], ["La", 0.4036, 0.3576, 0.8323], ["O", 0.4125, 0.7871, 0.7331], ["La", 0.0448, 0.2581, 0.8706], ["O", 0.089, 0.884, 0.5532], ["O", 0.9249, 0.6414, 0.6419], ["O", 0.5045, 0.4956, 0.7818], ["La", 0.4077, 0.8746, 0.8976], ["O", 0.9884, 0.5417, 0.4778], ["La", 0.549, 0.4455, 0.6087], ["La", 0.49, 0.4967, 0.9292], ["O", 0.2852, 0.4911, 0.9552], ["O", 0.1222, 0.1236, 0.4461], ["La", 0.0146, 0.7592, 0.5007], ["O", 0.6758, 0.3054, 0.6498], ["O", 0.2266, 0.9943, 0.7657], ["O", 0.0283, 0.2005, 0.9511], ["O", 0.881, 0.8364, 0.8807], ["La", 0.5861, 0.711, 0.6944], ["La", 0.816, 0.1598, 0.7872], ["La", 0.4844, 0.0149, 0.7786], ["O", 0.8536, 0.3826, 0.4454], ["La", 0.5054, 0.3423, 0.7205], ["O", 0.7986, 0.9906, 0.9561], ["La", 0.1669, 0.607, 0.8944], ["La", 0.8736, 0.8689, 0.7286], ["O", 0.7618, 0.445, 0.5649], ["Sc", 0.683, 0.5601, 0.7797], ["O", 0.9024, 0.9475, 0.7952], ["O", 0.3943, 0.362, 0.654], ["O", 0.5664, 0.2092, 0.5741], ["O", 0.2382, 0.4234, 0.7879]]}, "definitions": "The barrier for holes is the channel's valence edge less the insulator's, and that for electrons is the insulator's conduction edge less the channel's. By our own rule, the glass's valence edge passes over one filled level for every 20 anions, which in oxides usually puts it 0.2 to 0.7 eV under the highest, and with nitrogen can put it further. Its conduction edge passes over up to as many empty levels that are spread over fewer than ten atoms.", "run_times": ["r²SCAN and HSE06 on the channel's crystal in our DFT code (8 atoms): 26 s on 16 vCPUs (Intel Xeon).", "melt, quench and vibrations of the glass with PET-MAD, 6 runs (95 atoms): 1,626 to 1,825 s each on 4 vCPUs (AMD EPYC).", "r²SCAN relaxation of the glass in our DFT code, 6 runs (95 atoms): 167 to 710 s each on 16 vCPUs (AMD EPYC, Intel Xeon).", "levels of the glass in our DFT code, once with HSE06 and twice with dielectric-dependent PBE0, 6 runs (95 atoms): 281 to 521 s each on 16 vCPUs (AMD EPYC).", "melt and quench of the insulator on the channel with PET-MAD, 10 runs (204 atoms): 516 to 939 s each on 16 vCPUs (AMD EPYC, Intel Xeon).", "r²SCAN relaxation of the stack in our DFT code, 10 runs (204 atoms): 164 to 266 s each on 16 vCPUs (AMD EPYC, Intel Xeon)."]}